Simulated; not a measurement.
{"formula": "KNO2", "space_group": "Cm", "property": "lattice thermal conductivity", "of": {"temperature_K": 600}, "method": {"name": "the phonons' Boltzmann equation with three-phonon, four-phonon and isotope scattering, and wave-like tunnelling between branches, on forces from r²SCAN", "program": "The DFT code, phono3py 4.13 and FourPhonon 1.3, with our own scripts for the force constants", "known_error": "In our tests near 300 K, some in PBEsol, crystals that were too anharmonic for this method or had imaginary modes came out at 0.3 to 4 times the measured value."}, "notes": ["The crystal is taken as perfectly ordered, and any mixing of its elements on one kind of site, as in a solid solution, would usually lower the conductivity, and greatly if their masses differ widely.", "Wavevectors q are in the reciprocal axes of the conventional cell.", "The remaining notes are on the crystal's structure and ground state.", "The gap in r²SCAN is typically 20 to 30% too narrow, by our tests."], "caution": "Some of these results are doubtful; see the notes after them.", "values": {"conductivity_W_per_m_K": null}, "structure": {"cell": {"a": 6.912, "b": 5.713, "c": 4.098, "beta": 116.6}, "sites": [["K", "2a", 0, 0, 0], ["N", "2a", 0.479, 0, 0.4173], ["O", "4b", 0.0757, 0.3143, 0.566]], "relaxed_in": "r²SCAN", "starting_structure": "a calculated one from the Materials Project"}, "ground_state": {"method": "r²SCAN", "program": "dft", "energy_above_hull_meV_per_atom": 16, "magnetic_order": "none"}, "notes_on_the_results": {"notes": ["The conductivity isn't settled, since at 600 K the calculated widths of its phonons are on average 94.6% of their frequencies, counting none as over 100%, and we trust this perturbation theory only up to 8%. Without four-phonon scattering, whose calculated rates are unsure once they are so high, the mean width would be 15.4%. The fitted force constants give no imaginary phonon.", "The solution itself came to 2.53 W/(m K), as a mean over directions. That and the figures below may be far off, and count as no values. In our tests, crystals that were too anharmonic mostly came out at 0.4 to 0.9 times their measured conductivities, but CuI at 4 times. The force constants were fitted to the forces in 250 randomly displaced supercells, with Born charges found by perturbation theory with r²SCAN.", "By direction, the solution came to 0.65 W/(m K) along a, 5.70 along b and 0.44 along c, and its principal values are 0.05, 1.85 and 5.70. The lowest lies 28° from c.", "The heat capacity is 2.02 MJ/(m³ K). In displacements as large as classical thermal motion's, the cubic forces are 29% of the harmonic ones. The strongest bonds set that figure, which says little of a loosely held atom. Over all the modes, most of which carry little heat, the phonons' widths are on average 94.6% of their frequencies, and would be 15.4% without four-phonon scattering. Four-phonon collisions make 92% of the scattering of those that carry the heat.", "Half of the heat is carried by phonons below 40 cm⁻¹, and nine tenths below 113, in a spectrum that reaches 1357 and whose widest gap runs from 231 to 822. Half is carried by free paths of over 0.16 nm, in modes that hold 0.72% of the heat capacity. Half is carried by phonons that are faster than 2.9 km/s, and half by those that live longer than 0.06 ps. These medians follow whichever modes still carry the heat, so more scattering can raise them. Those figures are of the mean over directions. In the worst one, half of the heat is carried by modes that hold 0.70% of the heat capacity, and the carriers' velocities have a median component that way of 1.5 km/s, and their lifetimes a median of 0.04 ps. In the best, those are 0.82%, 2.0 km/s and 0.03 ps.", "By frequency, in steps of 20 cm⁻¹ from zero, the shares of the heat are 22, 28, 23, 12, 3, 3, 3 and 2%, with 5% above 160. By branch, counted from the lowest at each wavevector, the first 6 carry 17, 43, 28, 3, 3 and 1%, and the other 6 together 5%.", "These are the 8 modes with the largest shares of the heat on this mesh of 3,978 wavevectors, each with its number of equivalent wavevectors, its frequency, speed and lifetime, and their joint share: branch 2 at q = (1/9, 1/13, −1/17), ×4, 14 cm⁻¹, 3.9 km/s, 0.60 ps, 4.7%; branch 2 at q = (1/9, 0, −1/17), ×2, 12 cm⁻¹, 4.2 km/s, 0.78 ps, 4.6%; branch 3 at q = (1/9, 0, 0), ×2, 27 cm⁻¹, 4.6 km/s, 0.47 ps, 3.2%; branch 2 at q = (0, 1/13, 1/17), ×4, 14 cm⁻¹, 3.4 km/s, 0.45 ps, 2.6%; branch 3 at q = (1/9, 1/13, 0), ×4, 29 cm⁻¹, 4.0 km/s, 0.29 ps, 2.5%; branch 3 at q = (0, 1/13, 0), ×2, 19 cm⁻¹, 4.1 km/s, 0.36 ps, 1.5%; branch 3 at q = (2/9, 1/13, −1/17), ×4, 40 cm⁻¹, 4.4 km/s, 0.18 ps, 1.4%; branch 3 at q = (0, 0, 1/17), ×2, 20 cm⁻¹, 3.7 km/s, 0.31 ps, 1.3%. The modes nearest Γ also stand for the longer waves that the mesh misses, so their shares, and those of the lowest frequencies, depend on the mesh. The four-phonon rates are sampled at random, so the lifetime and share of a mode that is scattered mostly that way can be far off.", "It would be the same with one isotope of each element, and the same by relaxation times, which treat every collision as resisting the flow. Tunnelling between modes gives 99% of it, or 2.5 W/(m K), which is left out of the shares of the heat above. In grains of 100 nm, whose walls scatter every phonon, it is 2.53 W/(m K), or 100% as much. That includes 2.5 W/(m K) of tunnelling, which was calculated again with the walls' scattering added to the modes' widths. Of the heat in those grains, tunnelling aside, half is carried below 41 cm⁻¹ and nine tenths below 113, and the lowest three branches carry 88%. With tunnelling, the conductivity within such a grain is 0.65 W/(m K) along a, 5.70 along b and 0.44 along c. Tunnelling isn't calculated again for the mean value with one isotope of each element, but is held at 2.5 W/(m K). No value is given without four-phonon scattering, since it came out over three times as high or unphysical, as can happen where a mode has almost no three-phonon decay on the mesh.", "By the fitted force constants, the lowest optical mode at Γ is 91 cm⁻¹, with 66% of its kinetic energy on O, 18% on N and 16% on K; and the lowest mode of the waves that double the cell, at q = (1/2, 1/2, 0), is 25 cm⁻¹, moving the atoms mostly along c, with 52% of its kinetic energy on K and 42% on O. Under 40 cm⁻¹ the fit can be off by tens of cm⁻¹, and can hide a weak instability. A mode can be low because its atoms are heavy, so these shares needn't show which atom is held most loosely.", "At 600 K its phonons are strongly damped. Heat then also shifts their frequencies, which is left out, and can change the value by a third or more. The widths and the four-phonon share may be too high, and the conductivity too low, since the crystal has stiff bonds, with phonons up to 1357 cm⁻¹, and where such bonds swing, as in a molecular ion, this method can overstate four-phonon scattering.", "A separate calculation of its harmonic spectrum, by frozen waves, found no imaginary mode at its own wavevectors."]}, "run_times": {"this_property": ["Drawing of randomly displaced supercells: 1 s on 4 vCPUs (Intel Xeon).", "r²SCAN single point, 254 runs: from 5 s (16 atoms, 12 k-points) to 15 s (32 atoms, 12 k-points) on 4 vCPUs (AMD EPYC), summing to 35 min.", "r²SCAN DFPT permittivity and Born charges with their ground state (4 atoms, 120 k-points, further k-points of its own for the field's response): 11 s on 4 vCPUs (AMD EPYC).", "phono3py and FourPhonon, phonon Boltzmann transport with three-phonon scattering and randomly sampled four-phonon processes, after a fit of force constants to given forces (4 atoms, 3,978 three-phonon q-points): 7.7 min on 16 vCPUs (AMD EPYC).", "Together these used 4.4 vCPU-hours."]}}